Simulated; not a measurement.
{"formula": "La3Pd2Ga9", "space_group": "Immm", "property": "Bader charges", "method": {"name": "r²SCAN, with Bader's analysis of the density", "program": "our DFT code", "known_error": "In our tests on over 100 crystals, our DFT code's and VASP's mean charges of an element differed by 0.01 e in the median, and by about 0.3 e at most, in perchlorates, where our DFT code's match a calculation with all the electrons."}, "notes": ["Sites are numbered by element in the order of the structure's list, and are given only where an element's atoms differ by 0.05 e or more.", "A Bader charge is not an oxidation state: in a salt it's usually smaller, and in an alloy it also counts how the atoms share the space.", "Our own script averages the atoms' charges, and gives any maximum of the density on a bond between two like atoms of a non-metal or metalloid to those atoms.", "Electrons between the atoms, as in an electride, count as an atom's unless the density has a maximum there."], "values": {"mean_charges_e": {"La": 1.41, "Pd": -0.79, "Ga": -0.3}, "charges_of_unlike_sites_e": {"Ga1": -0.21, "Ga2": -0.26, "Ga3": -0.35}, "mean_basin_volumes_Å3": {"La": 21.8, "Pd": 20.8, "Ga": 18.8}}, "structure": {"cell": {"a": 4.386, "b": 9.748, "c": 12.918}, "sites": [["La", "2a", 0, 0, 0], ["La", "4i", 0, 0, 0.3117], ["Pd", "4h", 0, 0.2122, 0.5], ["Ga", "2d", 0.5, 0, 0.5], ["Ga", "8l", 0, 0.2762, 0.1347], ["Ga", "8l", 0, 0.3665, 0.3379]], "relaxed_in": "r²SCAN", "starting_structure": "a calculated one from the Alexandria database"}, "ground_state": {"method": "r²SCAN", "program": "our DFT code", "energy_above_hull_meV_per_atom": 57, "magnetic_order": "none"}, "run_times": {"this_property": ["Our DFT code, r²SCAN single point with Bader charges (14 atoms, 324 k-points): 21 s on 16 vCPUs (AMD EPYC)."]}}